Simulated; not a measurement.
{"formula": "Ta2Pt3Se8", "space_group": "Pbam", "property": "electric field gradients and quadrupole couplings", "method": {"name": "r²SCAN", "program": "dft", "known_error": "In our tests on 74 crystals, 83 quadrupole couplings of various elements lay typically 10% from the measured ones, and within 25% four times in five, though small ones can be far off."}, "notes": ["The gradients are for atoms at rest. Vzz is the tensor's principal value of largest size. A coupling is the size of eQVzz/h, for the isotope's tabulated quadrupole moment Q (Stone, IAEA, INDC(NDS)-0833, 2021). A site's number counts its element's sites in the structure's order.", "Spin–orbit coupling is left out, which can move the gradients at and beside Pt and Ta. In our tests it moved some heavy elements' by next to nothing, and Bi's in Bi₂Se₃ by over half."], "caution": "Some of these results are doubtful; see the notes after them.", "structure": {"cell": {"a": 11.07, "b": 15.297, "c": 3.587}, "sites": [["Pt", "2a", 0, 0, 0], ["Pt", "4g", 0.1441, 0.2778, 0], ["Ta", "4h", 0.2006, 0.8749, 0.5], ["Se", "4g", 0.0308, 0.8418, 0], ["Se", "4g", 0.2216, 0.9996, 0], ["Se", "4h", 0.0667, 0.3747, 0.5], ["Se", "4h", 0.2347, 0.7085, 0.5]], "relaxed_in": "r²SCAN", "starting_structure": "a calculated one from the Materials Project"}, "values": {"sites": {"Pt1": {"Vzz_1e21_V_per_m2": null}, "Pt2": {"Vzz_1e21_V_per_m2": null}, "Ta": {"Vzz_1e21_V_per_m2": -15.2, "asymmetry": 0.69, "Vzz_axis": "at 43° to its shortest bond (to Se)", "isotope": "181Ta", "quadrupole_coupling_size_MHz": 1167, "highest_NQR_line_MHz": 238}, "Se1": {"Vzz_1e21_V_per_m2": 11.3, "asymmetry": 0.88}, "Se2": {"Vzz_1e21_V_per_m2": 14.0, "asymmetry": 0.33}, "Se3": {"Vzz_1e21_V_per_m2": -16.6, "asymmetry": 0.61}, "Se4": {"Vzz_1e21_V_per_m2": -17.6, "asymmetry": 0.52}}}, "ground_state": {"method": "r²SCAN", "program": "dft", "energy_above_hull_meV_per_atom": 0, "magnetic_order": "none"}, "notes_on_the_results": {"notes": ["In 10²¹ V/m², Vzz comes out as −6.04 (asymmetry 0.87) at Pt1 and −8.14 (asymmetry 0.88) at Pt2. That isn't given as a value, since it's what is left of large parts that cancel, on which our codes have disagreed.", "By Löwdin's projections, Ta's d orbitals hold 3.78 electrons, and dxy + dx²−y² − (dxz + dyz)/2 − dz² is −0.08, with z along the axis of Vzz. These counts move charge from anions to cations, so they compare only between sites with like neighbours, and to about 0.03 electron. A positive imbalance makes Vzz more positive, but uneven p orbitals, which aren't counted, often outweigh it.", "Where the asymmetry is near 1, Vzz's sign and axis say little.", "The remaining notes are on the crystal's structure and ground state.", "At its size, the gap in r²SCAN is typically 20 to 40% too narrow, by our tests, and can be under half the real one."]}, "run_times": {"this_property": ["r²SCAN single point with electric field gradients (26 atoms, 72 k-points): 19 s on 16 vCPUs (AMD EPYC).", "r²SCAN single point (26 atoms, 72 k-points): 33 s on 16 vCPUs (AMD EPYC).", "Together these used 14 vCPU-minutes."]}}